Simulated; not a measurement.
{"formula": "Sr3P6O6N8", "space_group": "P-3", "property": "Seebeck coefficient against doping and temperature", "of": {"carriers": "electrons"}, "method": {"name": "Boltzmann equation at a constant relaxation time, on HSE06's bands with spin–orbit coupling, as our own script fitted them to its levels and r²SCAN's", "program": "The DFT code and BoltzTraP2 26.3.1"}, "notes": ["BoltzTraP2 interpolated the bands from 97 k-points that symmetry leaves distinct, and misses further points near the edges by about 1 meV.", "Each mass is that of one parabolic band with as many electrons and the same conductivity or Seebeck coefficient.", "The values without an axis are for grains of all orientations side by side.", "While one sign of carrier conducts, the coefficient depends on how the relaxation time changes with energy, and not on its length. The second set of values has scattering in proportion to the density of states, which in doped crystals missed measurements by more, nearly always falling short, and sometimes had the wrong sign.", "Doping only moves the Fermi level in the static crystal's bands, which is crude at 10²¹ per cm³. Phonon drag and polarons are left out, and whether the crystal can be so doped or so heated isn't calculated.", "The remaining notes are on the crystal's structure and ground state.", "The gap in r²SCAN is typically 20 to 30% too narrow, by our tests."], "caution": "Some of these results are doubtful; see the notes after them.", "values": {"net_doping_per_cm3": [1e+18, 1e+19, 1e+20, 1e+21], "seebeck_coefficient_microvolt_per_K": {"300 K": [-441, -248, -92, -53], "600 K": [-549, -353, -179, -87], "900 K": [-630, -433, -248, -110]}, "seebeck_coefficient_with_scattering_by_density_of_states_microvolt_per_K": {"300 K": [-385, -195, -46, 31], "600 K": [-474, -278, -97, 20], "900 K": [-536, -339, -149, -6]}, "seebeck_coefficient_by_axis_microvolt_per_K": {"a": {"300 K": [-439, -246, -88, -52], "600 K": [-543, -347, -172, -83], "900 K": [-623, -426, -241, -105]}, "c": {"300 K": [-446, -253, -98, -55], "600 K": [-558, -362, -188, -91], "900 K": [-640, -443, -257, -115]}}, "conductivity_over_relaxation_time_1e18_per_ohm_m_s": {"300 K": [0.039, 0.39, 3.4, 19], "600 K": [0.033, 0.32, 2.9, 17], "900 K": [0.025, 0.24, 2.3, 15]}, "conductivity_over_relaxation_time_by_axis_1e18_per_ohm_m_s": {"a": {"300 K": [0.036, 0.36, 3.1, 15], "600 K": [0.029, 0.29, 2.5, 14], "900 K": [0.021, 0.21, 1.9, 12]}, "c": {"300 K": [0.045, 0.45, 4.2, 26], "600 K": [0.04, 0.39, 3.6, 23], "900 K": [0.031, 0.31, 2.9, 20]}}, "fermi_level_above_the_conduction_band_bottom_eV": {"300 K": [-0.07, 0.0, 0.1, 0.3], "600 K": [-0.2, -0.08, 0.07, 0.27], "900 K": [-0.37, -0.19, 0.0, 0.24]}, "conductivity_mass_in_electron_masses": {"300 K": [0.72, 0.73, 0.82, 1.5], "600 K": [0.87, 0.88, 0.98, 1.7], "900 K": [1.1, 1.2, 1.3, 1.9]}, "seebeck_mass_in_electron_masses": {"300 K": [0.67, 0.67, 0.7, 1.8], "600 K": [0.77, 0.78, 0.86, 1.5], "900 K": [0.96, 0.97, 1.0, 1.3]}, "highest_power_factor_over_relaxation_time_1e10_W_per_m_K2_s": {"300 K": 5.3, "600 K": 13, "900 K": 19}, "doping_at_that_power_factor_per_cm3": {"300 K": 1e+21, "600 K": 8e+20, "900 K": 6e+20}, "seebeck_coefficient_at_that_power_factor_microvolt_per_K": {"300 K": -53, "600 K": -94, "900 K": -140}, "with_a_coefficient_of_at_least_100_microvolt_per_K": {"highest_power_factor_over_relaxation_time_1e10_W_per_m_K2_s": {"300 K": 3.1, "600 K": 13}, "doping_at_that_power_factor_per_cm3": {"300 K": 4e+19, "600 K": 7e+20}, "seebeck_coefficient_at_that_power_factor_microvolt_per_K": {"300 K": -138, "600 K": -100}}, "gap_of_these_bands_eV": 6.01}, "structure": {"cell": {"a": 7.312, "c": 6.031}, "sites": [["Sr", "1a", 0, 0, 0], ["Sr", "2d", "1/3", "2/3", 0.1158], ["P", "6g", 0.176, 0.3982, 0.6104], ["O", "6g", 0.0739, 0.3641, 0.8387], ["N", "2d", "1/3", "2/3", 0.58], ["N", "6g", 0.0275, 0.3302, 0.3942]], "relaxed_in": "r²SCAN", "starting_structure": "a measured one from the Crystallography Open Database"}, "ground_state": {"method": "r²SCAN", "program": "dft", "energy_above_hull_meV_per_atom": 0, "magnetic_order": "none"}, "notes_on_the_results": {"notes": ["The bands are r²SCAN's, corrected by a fit to HSE06's own levels at 36 k-points. Near the edges the fit misses a point that is left out of it by about 1 meV, on average.", "The bands have a gap of 6.01 eV, against a gap of 5.13 eV in r²SCAN with spin–orbit coupling.", "Within 0.3 eV of their bottom, the conduction bands have minima at Γ (one valley) and at a point near k = (0.67, −0.33, 0.37) (2 valleys, 0.23 eV higher). Here k is in the reciprocal axes of the conventional cell. Valleys with a barrier of under 15 meV between them count as one.", "The highest power factor is sought among the dopings of 10¹⁷ to 10²¹ per cm³ that give the coefficient the carriers' own sign, and leave the Fermi level within 0.5 eV of the gap. At 300 K it is still rising at one of those limits. At 300 and 600 K its coefficient is under 100 μV/K in size, so the carriers' own conduction of heat would leave a poor thermoelectric."], "on_the_method": {"known_error": "In our only tests with gaps over 1 eV in r²SCAN, on three oxides and TiCoSb, whose gaps reach 2.2 eV, it fell short of all 14 measured coefficients, typically by a third."}}, "run_times": {"this_property": ["r²SCAN+SOC single point with band energies, 3 runs (23 atoms, 4×4×4 k-mesh): from 12 s (bands at 6 k-points) to 59 s (bands at 101 k-points) on 16 vCPUs (AMD EPYC), summing to 96 s.", "Gaussian-process model of a hybrid's correction to the bands, 3 runs: 1 to 2 s each on 4 vCPUs (AMD EPYC), summing to 4 s.", "HSE06+SOC single point with band energies, 2 runs (23 atoms, 18 k-points, light settings): 2.5 min (bands at 12 k-points) and 3.9 min (bands at 18 k-points) on 16 vCPUs (AMD EPYC).", "BoltzTraP2, band interpolation and Boltzmann transport (23 atoms, 11 bands, 97 irreducible k-points): 4 s on 4 vCPUs (AMD EPYC).", "BoltzTraP2, band interpolation and search for valleys (23 atoms, 11 bands, 97 irreducible k-points): 3 s on 4 vCPUs (AMD EPYC).", "Together these used 2.1 vCPU-hours."]}}